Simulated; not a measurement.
{"formula": "Na2Cr2NpS6", "space_group": "C2/m", "property": "Bader charges", "method": {"name": "r²SCAN, with Bader's analysis of the density", "program": "our DFT code", "known_error": "In our tests on over 100 crystals, our DFT code's and VASP's mean charges of an element differed by 0.01 e in the median, and by about 0.3 e at most, in perchlorates, where our DFT code's match a calculation with all the electrons."}, "notes": ["A Bader charge is not an oxidation state: in a salt it's usually smaller, and in an alloy it also counts how the atoms share the space.", "Our own script averages the atoms' charges, and gives any maximum of the density on a bond between two like atoms of a non-metal or metalloid to those atoms.", "The values leave out spin–orbit coupling.", "The remaining notes are on the crystal's structure and ground state.", "A partly filled 5f shell has several states in r²SCAN, and a calculation can end in one that is up to 0.1 eV per atom above the lowest, with another gap and another ranking of the magnetic orders.", "The ground state's moments on neptunium are the spins alone, without the orbital moments that spin–orbit coupling brings. The real moments on neptunium, and their order, may be quite different, or they may vanish.", "r²SCAN puts the filled 5f levels of neptunium too high and the empty ones too low, so the real gap may be much wider than r²SCAN's.", "r²SCAN can choose the wrong magnetic order, or give one to a crystal that really has none."], "values": {"mean_charges_e": {"Na": 0.87, "Cr": 1.41, "Np": 2.01, "S": -1.09}, "mean_basin_volumes_Å3": {"Na": 9.5, "Cr": 9.9, "Np": 18.6, "S": 28.9}}, "structure": {"cell": {"a": 6.256, "b": 11.022, "c": 7.034, "beta": 107.03}, "sites": [["Na", "4g", 0, 0.1624, 0], ["Cr", "4h", 0, 0.3333, 0.5], ["Np", "2c", 0, 0, 0.5], ["S", "4i", 0.2927, 0, 0.2907], ["S", "8j", 0.2452, 0.182, 0.7056]], "relaxed_in": "r²SCAN", "starting_structure": "a calculated one from the Alexandria database"}, "ground_state": {"method": "r²SCAN", "program": "our DFT code", "energy_above_hull_meV_per_atom": 12, "magnetic_order": "antiferromagnetic"}, "run_times": {"this_property": ["Our DFT code, r²SCAN single point with Bader charges (22 atoms, 90 k-points, spin-polarised): 4.4 min on 16 vCPUs (Intel Xeon)."]}}